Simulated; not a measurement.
{"formula": "Y5Bi4Sb", "space_group": "Immm", "property": "band gap", "method": {"name": "HSE06, without phonons or spin–orbit coupling, but for the values that name the coupling", "program": "dft", "known_error": "In our tests HSE06 closed several narrow gaps, of up to 0.3 eV, and an optical one of 0.75 eV. A zero can also be false where the real crystal has a lower symmetry."}, "values": {"band_gap_eV": 0.0, "band_gap_with_spin_orbit_eV": 0.0}, "structure": {"cell": {"a": 4.434, "b": 6.267, "c": 22.175}, "sites": [["Y", "2a", 0, 0, 0], ["Y", "4i", 0, 0, 0.2004], ["Y", "4i", 0, 0, 0.4022], ["Bi", "4j", 0.5, 0, 0.1], ["Bi", "4j", 0.5, 0, 0.3009], ["Sb", "2d", 0.5, 0, 0.5]], "relaxed_in": "r²SCAN+rVV10", "starting_structure": "a calculated one from the Alexandria database"}, "ground_state": {"method": "r²SCAN+rVV10", "program": "dft", "energy_above_hull_meV_per_atom": 1, "band_gap_eV": 0.0, "band_gap_with_spin_orbit_eV": 0.0, "magnetic_order": "none"}, "notes_on_the_results": {"notes": ["When HSE06 is made self-consistent with spin–orbit coupling, there is still no gap.", "The remaining notes are on the crystal's structure and ground state.", "Spin–orbit coupling takes the ground state's density of states at the Fermi level from 0.11 to 0.15 per eV per atom."]}, "run_times": {"this_property": ["HSE06 single point with band energies (10 atoms, 64 k-points, bands at 4 k-points): 32 s on 16 vCPUs (AMD EPYC).", "r²SCAN+SOC single point with band energies (10 atoms, 96 k-points, with a search for the band edges over many further k-points): 35 s on 16 vCPUs (AMD EPYC).", "HSE06+SOC single point with band energies (10 atoms, 64 k-points, bands at 3 k-points): 3.2 min on 32 vCPUs (AMD EPYC).", "r²SCAN single point, 2 runs (10 atoms): 8 s (25 k-points) and 25 s (336 k-points) on 4 vCPUs (AMD EPYC).", "r²SCAN single point with band energies (10 atoms, 200 k-points, bands at 156 k-points): 15 s on 16 vCPUs (AMD EPYC).", "Together these used 2.1 vCPU-hours."]}}